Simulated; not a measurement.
{"formula": "ZnInCrS4", "space_group": "Imma", "property": "magnetic ground state among collinear orders", "method": {"name": "r²SCAN", "program": "dft", "known_error": "On insulators without a U in our tests, it told rightly whether a magnet has a net moment or is an antiferromagnet in 124 of 135, missed measured ordered moments by 0.4 μB on average, and gave an order to 9 of 22 that really have none. Its competing phases and elements may have used one too. Put on one zero, their energies agreed within 0.13 meV per atom in nine of ten, but about one magnetic run in fifty ended in another state."}, "notes": ["The moments are spins alone, and a site's is that within a sphere whose radius is about 0.4 of its atom's shortest bond.", "A label such as S1 counts that element's sites, in the structure's order."], "caution": "Some of these results are doubtful; see the notes after them.", "values": {"magnetic_order": "antiferromagnetic", "kind_of_order_is_decided_in_this_method": true, "net_moment_μB_per_formula_unit": 0.0, "site_moments_μB": {"Cr": [2.78, -2.78], "S1": [0.05, -0.05]}, "list_of_orders": [{"order": "the ground state's order (spins opposed in none of the Cr–Cr pairs at 3.63 Å, all at 6.35 Å and 4/5 at 7.32 Å)", "energy_meV_per_magnetic_atom": -9.9}, {"order": "spins opposed in none of the Cr–Cr pairs at 3.63 Å, half at 6.35 Å and 3/5 at 7.32 Å", "energy_meV_per_magnetic_atom": -5.8}, {"order": "parallel spins", "energy_meV_per_magnetic_atom": 0}, {"order": "spins opposed in half of the Cr–Cr pairs at 3.63 Å, half at 6.35 Å and 3/5 at 7.32 Å", "energy_meV_per_magnetic_atom": 1.2}, {"order": "spins opposed in all of the Cr–Cr pairs at 3.63 Å, half at 6.35 Å and 3/5 at 7.32 Å", "energy_meV_per_magnetic_atom": 13.2}]}, "structure": {"cell": {"a": 7.253, "b": 7.317, "c": 10.391}, "sites": [["Zn", "4e", 0, 0.25, 0.6232], ["In", "4a", 0, 0, 0], ["Cr", "4c", 0.25, 0.25, 0.25], ["S", "8h", 0, 0.0231, 0.2511], ["S", "8i", 0.2478, 0.25, 0.0164]], "relaxed_in": "r²SCAN", "starting_structure": "a calculated one from the Alexandria database"}, "ground_state": {"method": "r²SCAN", "program": "dft", "energy_above_hull_meV_per_atom": 28}, "notes_on_the_results": {"notes": ["By their coarse meshes of k-points, the list's energies can be several meV off.", "Spins are parallel out to 3.63 Å, and opposed in all of the Cr–Cr pairs at 6.35 Å and in none at 7.25 Å. The spins form alternating (001) layers, 5.2 Å apart.", "This is the lowest state found from nine collinear starts. The list's distances and energies, per Cr, are from rougher runs with fewer k-points, on the structure relaxed from parallel spins. With the full k-points, and relaxed only where that promised a gain, this state lies 9.9 meV per Cr below parallel spins. Relaxing this order promised next to no gain, so its structure is the one to which the parallel start relaxed. The list leaves out further states, from +2.4 up.", "Without a U, the gap in r²SCAN of a compound with moments on an open d shell can be several times too narrow."]}}